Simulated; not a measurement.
{"series": "Guests put into the same voids of amorphous Ti₃₇Al₂₇C₃₆, in which only the guest changes", "guest": "P", "host": "amorphous Ti₃₇Al₂₇C₃₆", "what": "One extra P atom, put in turn into each cell's roomiest void and the roomiest that lies 4.5 Å or more from that, and the lowest way that was found out of the place in which it comes to rest. That can be the site of a host atom, which it has pushed away. These are single hops, often uphill or with neighbours moving too, and not a path across the film.", "method": "Plane-wave PAW DFT in our DFT code, in neutral cells at the host's own lattice, with a Gaussian smearing of 0.1 eV and no vibrational terms. r²SCAN relaxed the atoms to about 0.025 eV/Å, and ran climbing-image elastic bands to 0.06, at the one k-point (¼, ¼, ¼) and without the program's default test that a top has only one unstable direction. Its energies are single points with a search for lower electronic states, on a shifted 2×2×2 mesh, with a smooth cutoff centred on 510 eV, and are extrapolated to no smearing. PBEsol and RPBE have the same structures, scaled to the host's volume in that functional, with no relaxation or search of their own, so a very low barrier can come out negative. They start from r²SCAN's state, or for a foreign guest from V to Ni afresh, with a moment on it.", "search": "The learned potential PET-MAD-S 1.6 let the guest fall, up to six times, to any lower state that it found within 2 Å or behind a barrier under 0.3 eV. It then pulled it in up to 16 directions until it rested in a well 2 Å or more away, and relaxed up to six of those paths. r²SCAN ran up to four of the lowest. From r²SCAN's start, another learned potential then made bands to up to 32 points around the guest, and r²SCAN ran up to three of the lowest. Where r²SCAN met a lower start, both searches proposed again from there, for up to six rounds in all. r²SCAN's lowest band from the last start that moves the guest 1.8 Å or more is given, with any that ends in a well preferred.", "definitions": "The solution energy is the cell's with the guest, less the host's and that of an atom of the guest's element. Where the host relaxed to a lower state once the guest was taken out, that state is the reference (host_settled_by_eV). The barrier is the path's top over its start, and the top over the element is the sum of those two. Any settling of the glass along the path counts in its top and end. Where the guest's resting place includes the chief moves of a still lower state, which the same cell reached once a guest was taken out in another run, that one is the reference (host_settled_in_another_run_by_eV). An element's reference is its crystal, relaxed in each functional: black P, which swells by over 30% in RPBE. A rate is (kT/h) exp(−barrier/kT), with that prefactor assumed, for a guest that is already at the start. It ignores the hop back, and so is no rate of diffusion. Neighbours lie within 0.45 Å of the sum of the two covalent radii. Charges and volumes are Bader's, and are null where the program warned of unstable basins at or beside the guest, and for Be, whose charges proved erratic. Moments are Hirshfeld's, and in a host that is otherwise no magnet a small one on the cell alone may be an artefact. atoms_near lists those within 3.6 Å of the guest, by their x, y and z from it in Å. band is at the one k-point, and gives each image's distance of the guest from its start in Å, and its energy in eV. Of the other bands, an unfinished one was usually stopped as too high, so its top is no saddle, and one to no well ends under 0.05 eV below its top. band's_warnings are the program's own codes. estimated_change_at_a_relaxed_volume_eV comes from the pressures and the bulk modulus, and isn't included in any value.", "lab_check": "This missed its check. It rests on three loose measurements of Cu's activation energy, with a mark of 25% on average. The last probably includes the energy of solution, and our mean top over the element is 58% under it. We found no value that we could use for amorphous Ta–N, Ta–Si–N, Ti–Si–N, W–N or a carbide. In 32 scored cases in metallic glasses the same barrier was on average 53% off, and too low in all. So these single hops' barriers and rates shouldn't be taken for those of long-range diffusion. No solution energy was checked.", "known_errors": "Sites differ, so in nitrides and carbides a case's mean solution energy has a standard error of about 0.24 eV (34% of its typical size), and its mean barrier one of 0.23 eV (18%). In other hosts those are 0.16 eV (26%) and 0.18 eV (16%). A missed path leaves a barrier too high, and a missed site leaves a solution energy too high and usually its barrier too low. A settling of the glass that no run exposed counts as binding, and leaves a solution energy too low. The later rounds of the search lowered the first round's top by over 0.1 eV in 161 of 791 voids. In 5% of hops the motion across the top is chiefly the host's, so the barrier of the guest's own step may differ. In 15 cases, a search twice as hard from another seed moved 90 solution energies by a mean of 0.24 eV (31% of their mean size): 22 down and 14 up by over 0.1 eV, and at worst by 2.0. It moved 88 barriers by a mean of 0.29 eV (22% of their mean size): 22 down and 24 up by over 0.1 eV, and at worst by 2.5. It moved those 15 cases' mean barriers by a mean of 0.16 eV (12% of their mean size). Going from the one k-point to the mesh moved 1309 barriers of voids and vacancies by a mean of 0.05 eV (5% of their mean size), and a 3×3×3 mesh then moved 16 voids' barriers by a mean of 0.02 eV (1% of their mean size). VASP's r²SCAN, on the same structures, differed from 23 barriers by a mean of 0.005 eV (0.5% of their mean size). The test of a top's order left 13 voids' barriers unchanged, 12 of them in metallic glasses. Three more, in trial cells of nitrides, gave no comparison, as the repeat found a lower start. No larger cell was tried.", "the_host": {"cells": "3 periodic cells with no surface, chosen from four or five for a low energy and no strong Bragg peak, though so small a cell can be partly ordered or demixed. Learned potentials quenched them from the melt (NEP89, under 1 GPa, at about 8 and 10 K/ps; PET-MAD-S 1.6 at about 200 K/ps). The learned PET-MAD-S 1.6 annealed each briefly and kept whichever of 550 or more local disturbances, swaps of unlike atoms among them, lowered it, and r²SCAN relaxed it to about zero stress. Such a glass can still settle further, and a deposited film can be more porous, less pure or crystalline.", "atoms_in_a_cell": {"Al": 30, "C": 40, "Ti": 40}, "in_r²SCAN_without_spin": {"density_g_cm3": 3.9, "one_cell's_rough_bulk_modulus_GPa": 140, "states_at_the_Fermi_level_per_eV_and_atom": 0.38}}, "over_the_voids": {"solution_energy_eV": {"count": 6, "mean": {"r²SCAN": -0.49, "PBEsol": -0.64, "RPBE": -0.37}, "r²SCAN's_range": [-1.52, 0.72], "r²SCAN's_standard_error": 0.3, "methods'_agreement_beyond_0.05_eV": {"on_each_member's_sign": {"agree": 6, "disagree": 0}, "on_each_pair's_order": {"agree": 13, "disagree": 1, "too_close_to_tell": 1}}}, "barrier_eV": {"count": 6, "mean": {"r²SCAN": 1.08, "PBEsol": 1.09, "RPBE": 0.97}, "r²SCAN's_range": [0.6, 1.56], "r²SCAN's_standard_error": 0.13, "methods'_agreement_beyond_0.05_eV": {"on_each_member's_sign": {"agree": 6, "disagree": 0}, "on_each_pair's_order": {"agree": 13, "disagree": 0, "too_close_to_tell": 2}}}, "top_over_the_element_eV": {"count": 6, "mean": {"r²SCAN": 0.59, "PBEsol": 0.45, "RPBE": 0.6}, "r²SCAN's_range": [-0.28], "r²SCAN's_standard_error": 0.24, "methods'_agreement_beyond_0.05_eV": {"on_each_member's_sign": {"agree": 6, "disagree": 0}, "on_each_pair's_order": {"agree": 15, "disagree": 0}}}}, "voids": [{"cell": 1, "solution_energy_eV": {"r²SCAN": -1.52, "PBEsol": -1.66, "RPBE": -1.24}, "barrier_eV": {"r²SCAN": 1.24, "PBEsol": 1.04, "RPBE": 1.02}, "top_over_the_element_eV": {"r²SCAN": -0.28, "PBEsol": -0.61, "RPBE": -0.23}, "end_over_start_eV": {"r²SCAN": 0.96, "PBEsol": 0.92, "RPBE": 0.86}, "log10_of_the_hop's_rate_per_s": {"100 °C": {"r²SCAN": -3.8, "PBEsol": -1.2, "RPBE": -0.8, "spread": 3.0}, "400 °C": {"r²SCAN": 3.9, "PBEsol": 5.3, "RPBE": 5.5, "spread": 1.6}}, "in_r²SCAN": {"start's_distance_from_the_void_Å": 1.9, "at_the_start": {"neighbours": {"Al": {"count": 3, "shortest_Å": 2.47, "mean_Å": 2.58}, "Ti": {"count": 5, "shortest_Å": 2.53, "mean_Å": 2.68}}, "charge_e": null, "moment_μB": 0.0, "atoms_near": "Al 2.44 0.35 0.12; Ti -0.90 2.35 0.20; Ti -1.27 -0.04 -2.24; Al -2.59 0.07 0.12; Al -0.97 -2.10 1.33; Ti 0.91 1.96 -1.67; Ti 1.44 -1.40 1.94; Ti 0.54 -2.39 -1.34; C 2.26 -1.75 0.05; C -1.30 2.24 -2.10; Al 1.60 -0.10 -3.09; C 2.72 0.23 2.26; C -0.21 2.54 2.47; C -1.19 -2.19 -2.56"}, "host_atoms_displaced_over_1_Å_at_the_start": {}, "rise_in_the_cell's_pressure_on_insertion_GPa": 0.52, "estimated_change_at_a_relaxed_volume_eV": {"solution_energy": -0.01, "barrier": -0.01}, "at_the_top": {"neighbours": {"Al": {"count": 4, "shortest_Å": 2.35, "mean_Å": 2.5}, "Ti": {"count": 2, "shortest_Å": 2.44, "mean_Å": 2.55}}, "charge_e": null, "moment_μB": 0.0}, "moving_most_across_the_top": "the guest", "at_the_end": {"neighbours": {"Al": {"count": 4, "shortest_Å": 2.3, "mean_Å": 2.46}, "Ti": {"count": 3, "shortest_Å": 2.66, "mean_Å": 2.7}}, "charge_e": null, "moment_μB": 0.0}, "jump_Å": 2.63, "neighbours_left_behind": 5, "other_atoms_that_moved_over_1_Å": ["Al 1.8", "Ti 1.5"], "band": [[0.0, 0.0], [0.2, 0.34], [0.2, 0.53], [0.2, 0.47], [0.3, 0.53], [0.6, 0.64], [1.0, 0.76], [1.4, 0.93], [1.9], [2.4, 1.0], [2.6, 0.77]], "other_bands'_tops_eV": ["1.25", "1.78 (unfinished)", "2.00 (unfinished)", "2.09 (unfinished)", "2.19 (unfinished)"], "moved_with_spin": false, "rise_in_the_cell's_pressure_from_start_to_top_GPa": 0.3}}, {"cell": 1, "took_the_site_of_a_host_atom": "C", "solution_energy_eV": {"r²SCAN": -0.46, "PBEsol": -0.44, "RPBE": -0.38}, "barrier_eV": {"r²SCAN": 1.56, "PBEsol": 1.42, "RPBE": 1.38}, "top_over_the_element_eV": {"r²SCAN": 1.09, "PBEsol": 0.98, "RPBE": 1.01}, "end_over_start_eV": {"r²SCAN": 0.64, "PBEsol": 0.47, "RPBE": 0.54}, "log10_of_the_hop's_rate_per_s": {"100 °C": {"r²SCAN": -8.1, "PBEsol": -6.3, "RPBE": -5.8, "spread": 2.3}, "400 °C": {"r²SCAN": 1.5, "PBEsol": 2.5, "RPBE": 2.8, "spread": 1.3}}, "host_settled_in_another_run_by_eV": {"r²SCAN": 0.41}, "in_r²SCAN": {"start's_distance_from_the_void_Å": 1.9, "at_the_start": {"neighbours": {"Al": {"count": 2, "shortest_Å": 2.35, "mean_Å": 2.36}, "Ti": {"count": 4, "shortest_Å": 2.44, "mean_Å": 2.5}}, "charge_e": null, "moment_μB": 0.0, "atoms_near": "Al 0.36 -2.30 -0.28; Al 1.72 -0.12 -1.61; Ti -2.13 -0.29 -1.15; Ti -1.31 1.62 1.27; Ti 1.80 1.51 0.81; Ti 0.21 -1.08 2.39; C 0.02 2.98 0.58; C -1.69 -1.71 1.90; C 2.47 -0.36 1.88; C -3.03 0.82 0.27; Al -0.23 1.00 -3.11; C 2.93 1.37 -1.02; C 0.84 -0.64 -3.30; C -2.16 1.20 -2.53"}, "host_atoms_displaced_over_1_Å_at_the_start": {"C": 3}, "rise_in_the_cell's_pressure_on_insertion_GPa": 2.07, "estimated_change_at_a_relaxed_volume_eV": {"solution_energy": -0.03, "barrier": -0.02}, "at_the_top": {"neighbours": {"Al": {"count": 2, "shortest_Å": 2.45, "mean_Å": 2.56}, "Ti": {"count": 5, "shortest_Å": 2.27, "mean_Å": 2.55}}, "charge_e": null, "moment_μB": 0.0}, "moving_most_across_the_top": "the guest", "at_the_end": {"neighbours": {"Al": {"count": 1, "shortest_Å": 2.57, "mean_Å": 2.57}, "C": {"count": 1, "shortest_Å": 1.78, "mean_Å": 1.78}, "Ti": {"count": 6, "shortest_Å": 2.35, "mean_Å": 2.53}}, "charge_e": null, "moment_μB": 0.0}, "jump_Å": 2.08, "neighbours_left_behind": 2, "other_atoms_that_moved_over_1_Å": ["C 1.0"], "band": [[0.0, 0.0], [0.1, 0.08], [0.2, 0.51], [0.8, 1.25], [1.4, 1.52], [1.8, 1.1], [2.0, 0.81], [2.1, 0.64]], "other_bands'_tops_eV": ["1.52", "1.80 (unfinished)", "2.03 (unfinished)", "2.03 (unfinished)", "2.27 (unfinished)"], "moved_with_spin": false, "rise_in_the_cell's_pressure_from_start_to_top_GPa": 0.19}}, {"cell": 2, "solution_energy_eV": {"r²SCAN": -0.82, "PBEsol": -1.02, "RPBE": -0.67}, "barrier_eV": {"r²SCAN": 0.98, "PBEsol": 1.09, "RPBE": 0.91}, "top_over_the_element_eV": {"r²SCAN": 0.17, "PBEsol": 0.07, "RPBE": 0.24}, "end_over_start_eV": {"r²SCAN": 0.35, "PBEsol": 0.34, "RPBE": 0.34}, "log10_of_the_hop's_rate_per_s": {"100 °C": {"r²SCAN": -0.4, "PBEsol": -1.8, "RPBE": 0.6, "spread": 2.4}, "400 °C": {"r²SCAN": 5.8, "PBEsol": 5.0, "RPBE": 6.3, "spread": 1.3}}, "in_r²SCAN": {"start's_distance_from_the_void_Å": 0.3, "at_the_start": {"neighbours": {"Al": {"count": 4, "shortest_Å": 2.38, "mean_Å": 2.48}, "Ti": {"count": 3, "shortest_Å": 2.52, "mean_Å": 2.61}}, "charge_e": null, "moment_μB": 0.0, "atoms_near": "Al -2.08 1.03 -0.52; Al 0.33 -2.11 -1.26; Al 0.13 -1.86 1.66; Ti 1.78 0.31 -1.75; Al -0.81 0.67 2.35; Ti 1.94 0.45 1.67; Ti 0.65 2.60 0.49; Al -2.26 -1.66 -0.22; C 2.40 1.60 -0.14; Al 2.62 -1.88 0.07; Al -0.49 2.49 -2.11"}, "host_atoms_displaced_over_1_Å_at_the_start": {}, "rise_in_the_cell's_pressure_on_insertion_GPa": 0.72, "estimated_change_at_a_relaxed_volume_eV": {"solution_energy": -0.02, "barrier": -0.03}, "at_the_top": {"neighbours": {"Al": {"count": 4, "shortest_Å": 2.41, "mean_Å": 2.48}, "Ti": {"count": 1, "shortest_Å": 2.42, "mean_Å": 2.42}}, "charge_e": null, "moment_μB": 0.0, "atoms_near": "Al 0.65 -2.31 -0.19; Ti 1.91 1.12 -0.97; Al -2.20 -0.87 0.60; Al 0.40 -0.79 2.30; Al -1.76 1.85 0.59; Al -1.56 -1.79 -1.76; Al -1.71 1.23 -2.22; Al 2.75 -1.16 0.91; Al -0.60 1.48 3.07; C 2.45 2.34 0.70; Al -0.32 3.23 -1.21; Ti 0.64 -0.95 -3.33; Ti 2.17 1.28 2.55"}, "moving_most_across_the_top": "the guest", "at_the_end": {"neighbours": {"Al": {"count": 4, "shortest_Å": 2.46, "mean_Å": 2.52}, "Ti": {"count": 3, "shortest_Å": 2.51, "mean_Å": 2.56}}, "charge_e": null, "moment_μB": 0.0}, "jump_Å": 2.61, "neighbours_left_behind": 5, "other_atoms_that_moved_over_1_Å": ["Al 2.9", "Al 2.5", "Al 2.5"], "band": [[0.0, 0.0], [0.3, 0.32], [1.1, 0.91], [2.0, 0.82], [2.5, 0.69], [2.6, 0.48], [2.6, 0.3]], "other_bands'_tops_eV": ["0.91", "0.91", "1.02"], "moved_with_spin": false, "rise_in_the_cell's_pressure_from_start_to_top_GPa": 0.46}}, {"cell": 2, "solution_energy_eV": {"r²SCAN": -0.35, "PBEsol": -0.5, "RPBE": -0.23}, "barrier_eV": {"r²SCAN": 0.92, "PBEsol": 0.97, "RPBE": 0.82}, "top_over_the_element_eV": {"r²SCAN": 0.56, "PBEsol": 0.47, "RPBE": 0.6}, "end_over_start_eV": {"r²SCAN": -0.08, "PBEsol": -0.07, "RPBE": -0.13}, "log10_of_the_hop's_rate_per_s": {"100 °C": {"r²SCAN": 0.5, "PBEsol": -0.2, "RPBE": 1.8, "spread": 2.0}, "400 °C": {"r²SCAN": 6.3, "PBEsol": 5.9, "RPBE": 7.0, "spread": 1.1}}, "in_r²SCAN": {"start's_distance_from_the_void_Å": 0.5, "at_the_start": {"neighbours": {"Al": {"count": 2, "shortest_Å": 2.3, "mean_Å": 2.38}, "Ti": {"count": 5, "shortest_Å": 2.44, "mean_Å": 2.57}}, "charge_e": null, "moment_μB": 0.0, "atoms_near": "Al 0.63 1.81 1.28; Ti 0.82 -1.43 -1.80; Al 0.63 1.57 -1.77; C 0.45 -2.35 0.53; Ti -1.77 0.22 -1.71; Ti -2.00 0.68 1.30; Ti 0.29 -1.27 2.29; Ti -1.70 -2.24 0.35; Al 2.83 0.33 -0.73; C -3.09 -0.20 -0.24; C -1.22 -2.04 -2.07; C -1.95 -1.27 2.26; C 0.90 -3.14 -0.54; C -1.12 2.87 1.31; C -1.14 2.45 -2.03; Al 2.70 0.33 2.35"}, "host_atoms_displaced_over_1_Å_at_the_start": {}, "rise_in_the_cell's_pressure_on_insertion_GPa": 1.05, "estimated_change_at_a_relaxed_volume_eV": {"solution_energy": -0.04, "barrier": -0.02}, "at_the_top": {"neighbours": {"Al": {"count": 4, "shortest_Å": 2.3, "mean_Å": 2.45}, "Ti": {"count": 3, "shortest_Å": 2.48, "mean_Å": 2.66}}, "charge_e": null, "moment_μB": 0.0, "atoms_near": "Al -0.92 1.72 1.21; Al 1.96 0.53 -1.29; Al -0.79 1.48 -1.80; Ti -0.59 -1.41 -1.96; C -1.02 -2.39 0.35; Al 1.30 0.35 2.28; Ti -1.09 -1.30 2.13; Ti 1.16 -2.43 0.70; C 0.95 -1.60 2.61; Al 0.90 3.05 -0.52; C -0.44 -3.14 -0.69"}, "moving_most_across_the_top": "the guest", "at_the_end": {"neighbours": {"Al": {"count": 3, "shortest_Å": 2.46, "mean_Å": 2.58}, "Ti": {"count": 3, "shortest_Å": 2.46, "mean_Å": 2.52}}, "charge_e": null, "moment_μB": 0.0}, "jump_Å": 2.96, "neighbours_left_behind": 6, "other_atoms_that_moved_over_1_Å": ["Al 2.2", "Al 1.9"], "band": [[0.0, 0.0], [0.5, 0.49], [1.4], [2.1, 0.71], [2.5, 0.52], [2.8, 0.25], [3.0, 0.02]], "other_bands'_tops_eV": ["1.06", "1.06", "1.40 (unfinished)", "2.26 (unfinished)"], "moved_with_spin": false, "rise_in_the_cell's_pressure_from_start_to_top_GPa": 0.3}}, {"cell": 3, "solution_energy_eV": {"r²SCAN": -0.53, "PBEsol": -0.61, "RPBE": -0.42}, "barrier_eV": {"r²SCAN": 1.2, "PBEsol": 1.22, "RPBE": 1.09}, "top_over_the_element_eV": {"r²SCAN": 0.67, "PBEsol": 0.6, "RPBE": 0.67}, "end_over_start_eV": {"r²SCAN": 0.79, "PBEsol": 0.85, "RPBE": 0.76}, "log10_of_the_hop's_rate_per_s": {"100 °C": {"r²SCAN": -3.3, "PBEsol": -3.6, "RPBE": -1.9, "spread": 1.7}, "400 °C": {"r²SCAN": 4.2, "PBEsol": 4.0, "RPBE": 5.0, "spread": 1.0}}, "in_r²SCAN": {"start's_distance_from_the_void_Å": 1.9, "at_the_start": {"neighbours": {"Al": {"count": 4, "shortest_Å": 2.35, "mean_Å": 2.41}, "Ti": {"count": 1, "shortest_Å": 2.81, "mean_Å": 2.81}}, "charge_e": null, "moment_μB": 0.0, "atoms_near": "Al 0.38 -2.31 0.00; Al -0.53 -0.49 2.23; Al -1.48 0.50 -1.88; Al 2.16 1.23 0.38; C -0.33 2.51 0.94; Al 2.02 -0.60 -1.77; Ti -2.09 1.58 1.01; Al -2.58 -1.17 0.35; C 0.80 0.61 -2.89; C 0.98 2.92 0.93; C -3.19 0.46 -0.68; C 1.43 -2.63 -1.72; C -1.53 1.10 3.04"}, "host_atoms_displaced_over_1_Å_at_the_start": {}, "rise_in_the_cell's_pressure_on_insertion_GPa": 0.87, "estimated_change_at_a_relaxed_volume_eV": {"solution_energy": -0.02, "barrier": -0.05}, "at_the_top": {"neighbours": {"Al": {"count": 6, "shortest_Å": 2.26, "mean_Å": 2.45}}, "charge_e": null, "moment_μB": 0.0, "atoms_near": "Al -1.27 -1.67 -0.85; Al 0.84 2.13 0.15; Al 0.58 0.23 -2.25; Al 2.49 -0.07 0.51; Al -0.04 -1.94 1.69; Al -1.96 0.46 1.76; C 1.94 1.42 1.84; C 0.16 -2.30 -2.27; Al 0.27 1.13 3.04; Ti 1.41 -2.92 -0.85; C -1.73 2.86 0.48; C -0.72 1.42 -3.16"}, "moving_most_across_the_top": "C, 3.2 Å from the guest", "at_the_end": {"neighbours": {"Al": {"count": 4, "shortest_Å": 2.3, "mean_Å": 2.43}, "Ti": {"count": 1, "shortest_Å": 2.63, "mean_Å": 2.63}}, "charge_e": -2.49, "volume_Å³": 28.1, "moment_μB": 0.0}, "jump_Å": 2.51, "neighbours_left_behind": 3, "other_atoms_that_moved_over_1_Å": ["C 1.2"], "band": [[0.0, 0.0], [0.4, 0.44], [0.9, 1.28], [1.5, 1.23], [1.7], [2.0, 1.19], [2.2, 1.05], [2.3, 1.0], [2.3, 0.94], [2.5, 0.84]], "other_bands'_tops_eV": ["1.43", "1.84 (unfinished)", "1.93 (unfinished)", "2.01 (unfinished)", "2.01 (unfinished)"], "moved_with_spin": false, "rise_in_the_cell's_pressure_from_start_to_top_GPa": 0.64}}, {"cell": 3, "solution_energy_eV": {"r²SCAN": 0.72, "PBEsol": 0.38, "RPBE": 0.69}, "barrier_eV": {"r²SCAN": 0.6, "PBEsol": 0.78, "RPBE": 0.6}, "top_over_the_element_eV": {"PBEsol": 1.16, "RPBE": 1.29}, "end_over_start_eV": {"r²SCAN": -0.67, "PBEsol": -0.33, "RPBE": -0.47}, "log10_of_the_hop's_rate_per_s": {"100 °C": {"r²SCAN": 4.8, "PBEsol": 2.3, "RPBE": 4.8, "spread": 2.5}, "400 °C": {"r²SCAN": 8.7, "PBEsol": 7.3, "RPBE": 8.7, "spread": 1.4}}, "in_r²SCAN": {"start's_distance_from_the_void_Å": 0.7, "at_the_start": {"neighbours": {"Al": {"count": 3, "shortest_Å": 2.54, "mean_Å": 2.63}, "C": {"count": 1, "shortest_Å": 1.8, "mean_Å": 1.8}, "Ti": {"count": 4, "shortest_Å": 2.36, "mean_Å": 2.48}}, "charge_e": null, "moment_μB": 0.0, "atoms_near": "C -1.17 0.24 -1.34; Ti 0.39 1.94 1.29; C -0.04 -0.17 2.37; Ti -0.50 -1.99 1.37; Ti 0.15 -1.53 -1.94; Al -2.26 -1.10 -0.39; Ti 0.30 1.45 -2.17; Al 2.44 -0.26 -0.98; Al -2.00 1.81 -0.26; Al 1.83 -0.27 2.02; C 1.49 -0.11 -2.81; Al 1.97 -2.70 -0.11; C -1.19 -0.50 3.14; C -1.37 -3.09 -0.55"}, "host_atoms_displaced_over_1_Å_at_the_start": {}, "rise_in_the_cell's_pressure_on_insertion_GPa": 1.62, "estimated_change_at_a_relaxed_volume_eV": {"solution_energy": -0.08, "barrier": -0.02}, "at_the_top": {"neighbours": {"Al": {"count": 3, "shortest_Å": 2.19, "mean_Å": 2.3}, "Ti": {"count": 4, "shortest_Å": 2.46, "mean_Å": 2.67}}, "charge_e": -2.24, "volume_Å³": 22.9, "moment_μB": 0.0}, "moving_most_across_the_top": "the guest", "at_the_end": {"neighbours": {"Al": {"count": 4, "shortest_Å": 2.3, "mean_Å": 2.41}, "Ti": {"count": 3, "shortest_Å": 2.62, "mean_Å": 2.63}}, "charge_e": null, "moment_μB": 0.0}, "jump_Å": 2.51, "neighbours_left_behind": 5, "other_atoms_that_moved_over_1_Å": ["Al 1.7"], "band": [[0.0, 0.0], [0.4, 0.02], [0.9, 0.41], [1.4, 0.64], [1.8, 0.53], [1.9, 0.44], [1.9, 0.5], [2.2, 0.17], [2.4, -0.18], [2.5, -0.49], [2.5, -0.58]], "other_bands'_tops_eV": ["0.64", "0.64", "0.71", "0.71"], "moved_with_spin": false, "rise_in_the_cell's_pressure_from_start_to_top_GPa": 0.18}}], "run_times": ["a search for paths on the learned potential PET-MAD-S 1.6 (111 atoms): 2,836 s on 16 vCPUs (AMD EPYC).", "r²SCAN relaxations and elastic bands in our DFT code, for a guest in a void, 12 runs (111 atoms): 26 to 74 s each on one H100.", "searches for saddles and their ends with a learned potential, and not DFT, 6 runs (111 atoms): 80 to 173 s each on one shared H100.", "searches for lower electronic states, and single points in r²SCAN, PBEsol and RPBE, in our DFT code, 6 runs (111 atoms): 70 to 91 s each on one H100.", "r²SCAN relaxation of an element's crystal in our DFT code (4 atoms): 27 s on 8 vCPUs (AMD EPYC).", "PBEsol relaxation of an element's crystal in our DFT code (4 atoms): 21 s on 8 vCPUs (AMD EPYC).", "RPBE relaxation of an element's crystal in our DFT code (4 atoms): 36 s on 8 vCPUs (AMD EPYC).", "searches for lower electronic states, and single points in r²SCAN, PBEsol and RPBE, in our DFT code, 3 runs (110 atoms): 23 to 27 s each on one H200."]}